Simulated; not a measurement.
{"formula": "Na3TaSeS3", "space_group": "R3m", "property": "effective masses", "method": {"name": "r²SCAN+rVV10 without spin–orbit coupling or phonons, as the bare bands' conductivity masses, averaged over each edge's carriers at 300 K", "program": "The DFT code and BoltzTraP2 26.3.1", "known_error": "We have no test on bands as narrow as its holes', whose masses depend strongly on the functional, and whose real carriers often hop as small polarons, while in our tests the electrons' masses of 12 semiconductors were 8% off HSE06's."}, "notes": ["A carrier's mass is the harmonic mean over directions.", "The distance to the next band is the least at one k-point, among the states within 0.1 eV of the edge.", "Spin–orbit coupling on its heavy atoms can change the masses markedly.", "Coordinates of k are in the reciprocal axes of the conventional cell.", "The remaining notes are on the crystal's structure and ground state.", "The gap in r²SCAN+rVV10 is typically 20 to 30% too narrow, by our tests."], "values": {"electron_mass_mₑ": 2.8, "electron_masses_by_direction_mₑ": {"in the ab plane": 2.8, "along c": 2.8}, "electron_density_of_states_mass_mₑ": 4.4, "effective_density_of_conduction_states_at_300_K_per_cm3": 2.3e+20, "conduction_bottom_at": "Γ", "distance_to_the_next_conduction_band_eV": 0.0, "hole_mass_mₑ": 10, "hole_masses_by_direction_mₑ": {"in the ab plane": 9.2, "along c": 12}, "hole_density_of_states_mass_mₑ": 15, "effective_density_of_valence_states_at_300_K_per_cm3": 1.4e+21, "valence_top_at": "zone-boundary point k = (0.5, 0.5, 0)", "distance_to_the_next_valence_band_eV": 0.0}, "structure": {"cell": {"a": 9.873, "c": 11.624}, "sites": [["Na", "9b", 0.1646, 0.8354, 0], ["Ta", "3a", 0, 0, 0.1682], ["Se", "3a", 0, 0, 0.3759], ["S", "9b", 0.2082, 0.7918, 0.7683]], "relaxed_in": "r²SCAN+rVV10", "starting_structure": "a calculated one from the Open Quantum Materials Database"}, "ground_state": {"method": "r²SCAN+rVV10", "program": "dft", "energy_above_hull_meV_per_atom": 109, "magnetic_order": "none"}, "notes_on_the_results": {"notes": ["Two bands meet at the conduction bottom, to within 5 meV."]}, "run_times": {"this_property": ["r²SCAN+rVV10 single point with band energies, 2 runs (8 atoms, 32 k-points): 12 s (bands at 15 k-points) and 16 s (bands at 28 k-points) on 4 vCPUs (Intel Xeon).", "r²SCAN+rVV10 single point with band energies, 3 runs (8 atoms, 32 k-points): from 6 s (bands at 176 k-points) to 67 s (bands at 320 k-points) on 16 vCPUs, summing to 82 s.", "BoltzTraP2, band interpolation and Boltzmann transport (8 atoms, 5 bands, 179 irreducible k-points): 3 s on 4 vCPUs (Intel Xeon).", "Together these used 24 vCPU-minutes."]}}